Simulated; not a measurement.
{"material": "GaN with Lu on 16.7% of the cation sites, as a (0001) film at +2% biaxial strain", "series": ["GaN with 8 X on cation sites, in a cell of 48 formula units, as a film at +2% strain: the element X changes", "GaN with n Lu on cation sites, in a cell of 48 formula units, as a film at +2% strain: the number n changes", "GaN with 8 Lu on cation sites, in a cell of 48 formula units, as a film: the strain changes"], "method": "Plane-wave PAW DFT in our DFT code, with static nuclei, in a neutral periodic cell of 48 formula units, Ga40Lu8N48. Structures were searched with the learned potential PET-MAD, which also proposed the steps, and relaxed on r²SCAN+rVV10's forces at the k-point (¼, ¼, ¼). Values in r²SCAN, PBEsol and LDA are each relaxed again in that functional, on its own lattice, and HSE06's are single points on the r²SCAN+rVV10 structures. Energies, gaps and charges are taken on four k-points that include Γ, after a search for lower electronic states, which also tries spin in the main method, and in the others if the gap is narrow. A gap is between the last filled and the first empty level there, a defect's included. The smooth cutoff is centred at 570 eV, or 510 eV in HSE06. The film is a bulk cell with no surfaces, whose plane is held at this strain from the same composition's stress-free wurtzite phase (positive is tensile). Its height is free. The cations are in one fixed quasi-random arrangement. Coordinations are Hoppe's effective ones, with their weighted bond lengths. The dopants' and vacancies' sites aren't searched again in the reversed state, so it can differ in energy. Uniform reversal is a climbing elastic band on which the columns of atoms along c are held in step. The atoms are otherwise free. A barrier is its top over the starting state. That top wasn't tested for a second unstable direction, so a lower way may lie beside it. The polarisation is half the charge that a reversal moves along c, by Berry phases. Those phases, and the images' and the reversed state's energies, are at (¼, ¼, ¼). The steepest slope is the field along c at which the band's own path would run downhill throughout. Nothing is relaxed in a field, so it only estimates the intrinsic coercive field. Real films switch by nuclei and moving walls, at lower fields. The free path holds no atoms, and its barrier depends on the cell's size. It was searched with PET-MAD, on which its way between the saddles rests. The other methods have only the saddle that is highest in the main one.", "known_errors": ["The checks against measurements give mean differences, for r²SCAN+rVV10 unless another method is named. Our marks were set beforehand. A value's is in brackets, and changes between compositions or stresses have to be within 50% of their size, with 80% going the right way.", "The polarisation, against the remanent one of AlScN, AlBN, AlYN, AlGdN, GaScN and ZnMgO films: 7% off on 15 values (mark 10%); the changes are 37% off; 6 of 6 go the right way. This met our marks.", "The steepest slope of a uniform reversal's energy against its polarisation, in stress-free cells, against alloy films' coercive fields: 4.0 times as large on 9 values (mark 50%). This missed our marks. In clamped AlScN it's 6 times. Films switch by nuclei and moving walls.", "That slope's relative changes, against those of coercive fields: the changes are 39% off; 12 of 14 go the right way. This met our marks.", "Barriers have no measured values. Other dopants weren't checked, nor the effects of vacancies.", "VASP's r²SCAN+rVV10 differs by 1% on 6 barriers (of 228 meV per formula unit on average).", "In undoped crystals, on 24 barriers (of 409 meV per formula unit on average), the differences from the RPA are 3% for r²SCAN+rVV10, 4% for r²SCAN, 8% for PBEsol, 4% for LDA and 2% for HSE06.", "The free path is searched twice, the second time harder, and the lower sound one is kept. ", "Our DFT code warns that the Berry phases' mesh is coarse, but 2×2×4 k-points changed 7 polarisations by 0.2% at most.", "Another quasi-random arrangement of the dopants changed 12 uniform barriers by 4% on average, and 19 meV per formula unit at most."], "starting_state": {"r²SCAN+rVV10": {"a_A": 3.33, "c_A": 5.147, "c_over_a": 1.545, "mean_u": 0.3883, "least_and_most_buckling_of_a_column_A": [0.32, 0.64], "volume_per_cation_site_A3": 24.72, "by_element": {"Ga": {"coordination": 4.0, "bond_A": 1.973, "bader_charge_e": 1.64}, "Lu": {"coordination": 4.0, "bond_A": 2.177, "bader_charge_e": 1.97}, "N": {"coordination": 3.8, "bond_A": 1.993, "bader_charge_e": -1.69}}, "mean_stress_in_the_plane_GPa": 6.5}, "gap_eV": {"r²SCAN+rVV10": 2.1, "HSE06": 2.94}}, "uniform_reversal": {"by the layered hexagonal structure": {"motion": "Each buckled layer flattens, and buckles the other way.", "barrier_meV_per_formula_unit": {"r²SCAN+rVV10": 359.1, "r²SCAN": 362.1, "PBEsol": 338.2, "LDA": 352.1, "HSE06": 373.3}, "polarisation_uC_per_cm2": {"r²SCAN+rVV10": 114.3, "r²SCAN": 114.2, "PBEsol": 114.3, "LDA": 116.4}, "steepest_slope_as_a_field_there_and_back_MV_per_cm": {"r²SCAN+rVV10": [29.9, 30.1], "r²SCAN": [30.2, 30.4], "PBEsol": [28.0, 28.3], "LDA": [29.4, 29.8]}, "reversed_state's_energy_meV_per_formula_unit": {"r²SCAN+rVV10": 0.6, "r²SCAN": 0.6, "PBEsol": 0.5, "LDA": 0.7}, "r²SCAN+rVV10": {"anions'_mean_travel_against_the_cations_A": 1.149, "effective_charge_of_an_anion_over_that_travel_e": -3.07, "images": {"charge_switched_uC_per_cm2": [0.0, 6.9, 19.7, 38.4, 61.5, 87.6, 114.6, 140.8, 166.5, 190.0, 209.6, 222.1, 228.6], "energy_meV_per_formula_unit": [0.0, 13.3, 57.5, 136.7, 240.1, 326.9, 359.4, 328.4, 244.2, 139.1, 54.9, 12.7, 0.6], "largest_force_left_eV_per_A": 0.03}}, "top": {"r²SCAN+rVV10": {"a_A": 3.33, "c_A": 4.847, "c_over_a": 1.455, "mean_u": 0.5002, "least_and_most_buckling_of_a_column_A": [-0.01, 0.01], "volume_per_cation_site_A3": 23.28, "by_element": {"Ga": {"coordination": 3.2, "bond_A": 1.902, "bader_charge_e": 1.68}, "Lu": {"coordination": 4.4, "bond_A": 2.163, "bader_charge_e": 1.96}, "N": {"coordination": 3.1, "bond_A": 1.925, "bader_charge_e": -1.72}}, "mean_stress_in_the_plane_GPa": -8.8}, "gap_eV": {"r²SCAN+rVV10": 1.8, "HSE06": 2.62}}}}, "lowest_free_path_found": {"search": "PET-MAD relaxed 10 paths, towards 1 reversed state. The one that was kept, by its r²SCAN+rVV10 top, began as the route by the layered hexagonal structure, taken as a moving front. It has 19 high summits in PET-MAD, of which r²SCAN+rVV10 refined 1.", "barrier_meV_per_formula_unit": {"r²SCAN+rVV10": 87.0, "r²SCAN": 83.0, "PBEsol": 81.5, "LDA": 86.7, "HSE06": 81.8}, "r²SCAN+rVV10": {"barrier_eV_per_cell": 4.18, "barrier_over_the_lowest_uniform_one": 0.24, "columns_at_the_top": {"under a fifth of the way": 8, "on their way": 1, "over four fifths of the way": 15}}, "top": {"r²SCAN+rVV10": {"a_A": 3.33, "c_A": 5.18, "c_over_a": 1.555, "mean_u": 0.535, "least_and_most_buckling_of_a_column_A": [-0.66, 0.64], "volume_per_cation_site_A3": 24.88, "by_element": {"Ga": {"coordination": 3.9, "bond_A": 1.963, "bader_charge_e": 1.64}, "Lu": {"coordination": 4.0, "bond_A": 2.177, "bader_charge_e": 1.97}, "N": {"coordination": 3.8, "bond_A": 1.983, "bader_charge_e": -1.7}}, "mean_stress_in_the_plane_GPa": 4.0}, "gap_eV": {"r²SCAN+rVV10": 1.9, "HSE06": 2.73}}}, "changes": {"from": "GaN with Lu on 16.7% of the cation sites, as a (0001) film at 0% biaxial strain", "the barrier to uniform reversal by the layered hexagonal structure, in meV per formula unit": {"r²SCAN+rVV10": -96.2, "r²SCAN": -88.4, "PBEsol": -93.1, "LDA": -100.5, "HSE06": -89.2, "methods_agree_on_the_sign": "yes"}, "the barrier on the lowest free path found, in meV per formula unit": {"r²SCAN+rVV10": -14.7, "r²SCAN": -13.3, "PBEsol": -13.7, "LDA": -15.0, "HSE06": -12.2, "methods_agree_on_the_sign": "yes"}, "the polarisation that reverses by the layered hexagonal structure, in μC/cm²": {"r²SCAN+rVV10": -8.9, "r²SCAN": -8.6, "PBEsol": -8.9, "LDA": -9.2, "methods_agree_on_the_sign": "yes"}}, "r²SCAN+rVV10_structure_at_the_top_by_the_layered_hexagonal_structure": {"cell_A": [[9.991, 0.0, 0.0], [0.0, 11.537, 0.0], [0.0, 0.0, 9.694]], "fractional_positions": {"Ga": "0.0024 0.0018 0.9695; 0.1639 0.2479 0.9680; 0.9991 0.1635 0.2200; 0.1649 0.4100 0.2219; 0.9921 0.0000 0.4740; 0.1565 0.2471 0.4753; 0.9948 0.1681 0.7242; 0.1586 0.4096 0.7198; 0.0058 0.5010 0.9710; 0.1623 0.7557 0.9676; 0.0072 0.6736 0.2193; 0.1628 0.9244 0.2198; 0.9947 0.5016 0.4735; 0.1587 0.7526 0.4743; 0.9970 0.6663 0.7249; 0.1581 0.9223 0.7225; 0.3280 0.0010 0.9698; 0.4976 0.2493 0.9694; 0.3285 0.1701 0.2198; 0.4972 0.4015 0.2228; 0.5057 0.2452 0.4771; 0.3286 0.1627 0.7247; 0.3301 0.4938 0.9692; 0.4993 0.7505 0.9691; 0.4975 0.9279 0.2214; 0.5056 0.7527 0.4751; 0.5045 0.9210 0.7215; 0.8351 0.2553 0.9713; 0.6668 0.1627 0.2221; 0.6742 0.9983 0.4732; 0.8325 0.2488 0.4733; 0.6718 0.1635 0.7229; 0.8389 0.4201 0.7244; 0.6670 0.5009 0.9746; 0.8406 0.7466 0.9735; 0.8398 0.9194 0.2200; 0.6715 0.4998 0.4718; 0.8370 0.7509 0.4714; 0.6776 0.6728 0.7241; 0.8377 0.9153 0.7242", "Lu": "0.3314 0.0023 0.4733; 0.5088 0.4099 0.7257; 0.3287 0.6656 0.2161; 0.3293 0.4902 0.4702; 0.3312 0.6715 0.7247; 0.6686 0.0002 0.9713; 0.8381 0.4151 0.2213; 0.6674 0.6713 0.2220", "N": "0.0004 0.0039 0.2179; 0.1604 0.2466 0.2126; 0.9960 0.1629 0.4792; 0.1423 0.4062 0.4721; 0.9954 0.0048 0.7259; 0.1632 0.2451 0.7309; 0.9955 0.1677 0.9653; 0.1667 0.4133 0.9702; 0.0197 0.5128 0.2172; 0.1576 0.7653 0.2093; 0.0002 0.6641 0.4793; 0.1477 0.9126 0.4727; 0.0016 0.5003 0.7274; 0.1497 0.7611 0.7328; 0.0023 0.6645 0.9651; 0.1661 0.9214 0.9699; 0.3298 0.0057 0.2277; 0.4997 0.2396 0.2195; 0.3300 0.1864 0.4714; 0.5201 0.4072 0.4827; 0.3298 0.9971 0.7155; 0.4999 0.2275 0.7265; 0.3315 0.1659 0.9732; 0.4975 0.4163 0.9645; 0.3339 0.4783 0.2311; 0.4956 0.7702 0.2185; 0.3315 0.6795 0.4721; 0.5167 0.9139 0.4795; 0.3197 0.4897 0.7094; 0.5185 0.7575 0.7258; 0.3314 0.6617 0.9700; 0.4832 0.9126 0.9636; 0.6688 0.9988 0.2159; 0.8333 0.2345 0.2306; 0.6688 0.1618 0.4739; 0.8332 0.4169 0.4678; 0.6742 0.9996 0.7288; 0.8314 0.2552 0.7143; 0.6690 0.1834 0.9714; 0.8382 0.4196 0.9779; 0.6482 0.4903 0.2111; 0.8507 0.7582 0.2324; 0.6688 0.6644 0.4684; 0.8334 0.9156 0.4704; 0.6861 0.5119 0.7352; 0.8380 0.7533 0.7127; 0.6697 0.6700 0.9775; 0.8502 0.9071 0.9740"}}, "run_times": ["one route's r²SCAN+rVV10 relaxations and elastic bands in our DFT code, with starts and steps from PET-MAD (96 atoms): 1,575 s on 8 vCPUs (Intel Xeon).", "a search for paths with PET-MAD, and its r²SCAN+rVV10 saddles in our DFT code, 2 runs (96 atoms): 3,857 to 4,844 s each on 16 vCPUs (AMD EPYC, Intel Xeon).", "r²SCAN+rVV10 single points in our DFT code, with a search for lower electronic states and Bader charges (96 atoms): 462 s on 8 vCPUs (AMD EPYC 9755).", "the phases, bands and saddle relaxed again in r²SCAN, in our DFT code, with steps from PET-MAD (96 atoms): 1,964 s on 8 vCPUs (Intel Xeon).", "r²SCAN single points in our DFT code, with a search for lower electronic states (96 atoms): 178 s on 8 vCPUs (Intel Xeon).", "the phases, bands and saddle relaxed again in PBEsol, in our DFT code, with steps from PET-MAD (96 atoms): 736 s on 8 vCPUs (Intel Xeon).", "PBEsol single points in our DFT code, with a search for lower electronic states (96 atoms): 125 s on 8 vCPUs (Intel Xeon).", "the phases, bands and saddle relaxed again in LDA, in our DFT code, with steps from PET-MAD (96 atoms): 1,184 s on 8 vCPUs (Intel Xeon).", "LDA single points in our DFT code, with a search for lower electronic states (96 atoms): 218 s on 8 vCPUs (Intel Xeon).", "HSE06 single points in our DFT code, with a search for lower electronic states (96 atoms): 34 s on one H100.", "r²SCAN+rVV10 single points in our DFT code, with a search for lower electronic states and Berry phases (96 atoms): 556 s on 8 vCPUs (Intel Xeon).", "r²SCAN single points in our DFT code, with a search for lower electronic states and Berry phases (96 atoms): 681 s on 8 vCPUs (Intel Xeon).", "PBEsol single points in our DFT code, with a search for lower electronic states and Berry phases (96 atoms): 312 s on 8 vCPUs (Intel Xeon).", "LDA single points in our DFT code, with a search for lower electronic states and Berry phases (96 atoms): 350 s on 8 vCPUs (Intel Xeon)."]}